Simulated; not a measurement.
{"formula": "MgHg2Cd2Te5", "space_group": "I-4m2", "property": "lattice thermal conductivity", "of": {"temperature_K": 600}, "method": {"name": "the phonons' Boltzmann equation with three-phonon, four-phonon and isotope scattering, and wave-like tunnelling between branches, on forces from r²SCAN+rVV10", "program": "The DFT code, phono3py 4.13 and FourPhonon 1.3, with our own scripts for the force constants", "known_error": "In our tests near 300 K, some in PBEsol, crystals that were too anharmonic for this method or had imaginary modes came out at 0.3 to 4 times the measured value."}, "notes": ["Mg and Hg are ordered here on sites with like surroundings, over which a real sample may mix them at random. The conductivity is the ordered model's. Scattering by disorder is left out, so the disordered alloy's may be several times lower, above all where it mixes unlike masses.", "An element's sites are numbered in the order in which the structure lists them.", "Wavevectors q are in the reciprocal axes of the conventional cell.", "The values leave out spin–orbit coupling.", "The remaining notes are on the crystal's structure and ground state.", "The ground state's two gaps alone don't show whether spin–orbit coupling has inverted the bands.", "Without spin–orbit coupling, a narrow gap in r²SCAN+rVV10 of a compound of Sb, Te, Hg or Tl can be too wide as well as too narrow.", "With spin–orbit coupling a gap in r²SCAN+rVV10 is usually too narrow, unless the bands are inverted, so it needn't be nearer the real one than the gap without."], "caution": "Some of these results are doubtful; see the notes after them.", "values": {"conductivity_W_per_m_K": null}, "structure": {"cell": {"a": 4.606, "c": 32.434}, "sites": [["Mg", "2a", 0, 0, 0], ["Hg", "4e", 0, 0, 0.1997], ["Cd", "4e", 0, 0, 0.401], ["Te", "2c", 0, 0.5, 0.25], ["Te", "4f", 0, 0.5, 0.0484], ["Te", "4f", 0, 0.5, 0.6491]], "relaxed_in": "r²SCAN+rVV10", "starting_structure": "a calculated one, made by putting other elements into a structure from the Materials Project or the Crystallography Open Database and relaxing it with the learned potential PET-OMat"}, "ground_state": {"method": "r²SCAN+rVV10", "program": "dft", "energy_above_hull_meV_per_atom": 4, "magnetic_order": "none"}, "notes_on_the_results": {"notes": ["The conductivity isn't settled, since in displacements as large as thermal motion's at 600 K the cubic forces are 36.6% of the harmonic ones, and we trust force constants of the lattice at rest only up to 30%. The fitted force constants give no imaginary phonon.", "Its phonons' widths are on average 17.1% of their frequencies, counting none as over 100%, where we trust this perturbation theory only up to 8%. Without four-phonon scattering, whose calculated rates are unsure once they are so high, the mean width would be 5.1%. The solution itself came to 0.34 W/(m K), as a mean over directions. That and the figures below may be far off, and count as no values. In our tests, crystals that were too anharmonic mostly came out at 0.4 to 0.9 times their measured conductivities, but CuI at 4 times. The force constants were fitted to the forces in 128 randomly displaced supercells, with Born charges found by perturbation theory with r²SCAN.", "By direction, the solution came to 0.36 W/(m K) in the plane of a and b, and 0.30 along c.", "The heat capacity is 1.19 MJ/(m³ K). In displacements as large as classical thermal motion's, the cubic forces are 37% of the harmonic ones. The strongest bonds set that figure, which says little of a loosely held atom. Over all the modes, most of which carry little heat, the phonons' widths are on average 17.1% of their frequencies, and would be 5.1% without four-phonon scattering. Four-phonon collisions make 51% of the scattering of those that carry the heat.", "Half of the heat is carried by phonons below 38 cm⁻¹, and nine tenths below 80, in a spectrum that reaches 280 and whose widest gap runs from 157 to 231. Half is carried by free paths of over 2.7 nm, in modes that hold 2.7% of the heat capacity. Half is carried by phonons that are faster than 1.2 km/s, and half by those that live longer than 2.3 ps. These medians follow whichever modes still carry the heat, so more scattering can raise them.", "By frequency, in steps of 10 cm⁻¹ from zero, the shares of the heat are 19, 11, 9, 15, 12, 11, 7, 6, 3 and 2%, with 5% above 100. By branch, counted from the lowest at each wavevector, the first 6 carry 15, 10, 4, 2, 3 and 5%, and the other 24 together 61%.", "These are the 8 modes with the largest shares of the heat on this mesh of 1,014 wavevectors, each with its number of equivalent wavevectors, its frequency, speed and lifetime, and their joint share: branch 1 at q = (0, 0, 1/3), ×2, 6 cm⁻¹, 1.6 km/s, 140 ps, 4.5%; branch 2 at q = (0, 0, 1/3), ×2, 6 cm⁻¹, 1.6 km/s, 140 ps, 4.5%; branch 1 at q = (1/13, 0, 1/3), ×8, 8 cm⁻¹, 1.2 km/s, 28 ps, 3.3%; branch 3 at q = (0, 0, 1/3), ×2, 10 cm⁻¹, 2.9 km/s, 30 ps, 3.0%; branch 1 at q = (1/13, 0, 0), ×4, 6 cm⁻¹, 1.0 km/s, 37 ps, 1.9%; branch 1 at q = (1/13, 1/13, 1/3), ×8, 10 cm⁻¹, 1.4 km/s, 10 ps, 1.4%; branch 2 at q = (1/13, 0, 1/3), ×8, 8 cm⁻¹, 1.4 km/s, 8.3 ps, 1.3%; branch 7 at q = (1/13, 1/13, 1/3), ×8, 28 cm⁻¹, 2.0 km/s, 4.7 ps, 1.3%. The modes nearest Γ also stand for the longer waves that the mesh misses, so their shares, and those of the lowest frequencies, depend on the mesh. The four-phonon rates are sampled at random, so the lifetime and share of a mode that is scattered mostly that way can be far off.", "It would be 142% higher without four-phonon scattering, the same with one isotope of each element, and the same by relaxation times, which treat every collision as resisting the flow. The rise without four-phonon scattering is more than those collisions' share suggests, partly since it rests on modes with little other scattering, which are sampled coarsely. Tunnelling between modes gives 39% of it, or 0.13 W/(m K), which is left out of the shares of the heat above. Our own correction for the longest sound waves, which phono3py's mesh samples poorly, gives 3% of the conductivity. In grains of 100 nm, whose walls scatter every phonon, it is 0.32 W/(m K), or 94% as much. Of the heat in those grains, tunnelling aside, half is carried below 43 cm⁻¹ and nine tenths below 82, and the lowest three branches carry 22%. With the bulk crystal's tunnelling, the conductivity within such a grain is 0.35 W/(m K) along a, 0.35 along b and 0.24 along c. Tunnelling isn't calculated again for the mean values without four-phonon scattering, with one isotope of each element and in grains, but is held at 0.13 W/(m K).", "By the fitted force constants, the lowest optical mode at Γ is 15 cm⁻¹, moving the atoms mostly perpendicular to c, with 76% of its kinetic energy on Hg and 23% on Te (13% on Te1); and the lowest mode of the waves that double the cell, at q = (1/2, 1/2, 0), is 13 cm⁻¹, with 79% of its kinetic energy on Hg and 21% on Te (10% on Te3). Under 40 cm⁻¹ the fit can be off by tens of cm⁻¹, and can hide a weak instability.", "At 600 K its phonons are strongly damped. Heat then also shifts their frequencies, which is left out, and can change the value by a third or more.", "Its harmonic spectrum, by frozen waves, leaves it unsettled whether any mode is imaginary."]}, "run_times": {"this_property": ["Drawing of randomly displaced supercells: 1 s on 4 vCPUs (Intel Xeon).", "r²SCAN+rVV10 single point, 132 runs: from 9 s (30 atoms, 6 k-points) to 58 s (50 atoms, 18 k-points) on 16 vCPUs (AMD EPYC), summing to 33 min.", "r²SCAN DFPT permittivity and Born charges with their ground state (10 atoms, 128 k-points, further k-points of its own for the field's response): 2.3 min on 4 vCPUs (AMD EPYC 9R45).", "phono3py and FourPhonon, phonon Boltzmann transport with three-phonon scattering and randomly sampled four-phonon processes, after a fit of force constants to given forces (10 atoms, 1,014 three-phonon q-points): 4.8 min on 16 vCPUs (AMD EPYC).", "Together these used 10 vCPU-hours."]}}